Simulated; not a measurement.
{"formula": "Zr3Ni4Sb2As2", "space_group": "I-42m", "property": "elastic stiffness", "method": {"name": "r²SCAN, from the stresses under strains of about 1% with the atoms relaxed, at 0 K", "program": "dft", "known_error": "In our tests of r²SCAN on semiconductors and insulators without moments, the bulk modulus was typically 6% from the measured one (167 crystals), and the shear modulus 4%, mostly too high (57)."}, "notes": ["The constants are the independent ones, in Voigt's notation, with x along a and y in the plane of a and b.", "The first three moduli are a polycrystal's, as Hill's means of Reuss's and Voigt's bounds, and they give the sound speeds and the Debye temperature. The hydrostatic bulk modulus is a single crystal's, in the limit of zero pressure. The minimum conductivity is Cahill's estimate of what vibrations alone would carry in the same solid fully disordered, at high temperature, and isn't the crystal's.", "An elastically stable crystal can still have unstable vibrations.", "The values leave out spin–orbit coupling."], "caution": "The crystal's structure or ground state is in some doubt; see the notes after the results.", "structure": {"cell": {"a": 5.995, "c": 11.486}, "sites": [["Zr", "2a", 0, 0, 0], ["Zr", "4d", 0, 0.5, 0.25], ["Ni", "8i", 0.2433, 0.2433, 0.1225], ["Sb", "4e", 0, 0, 0.2653], ["As", "4c", 0, 0.5, 0]], "relaxed_in": "r²SCAN", "starting_structure": "a calculated one from the Open Quantum Materials Database"}, "values": {"bulk_modulus_GPa": 122, "shear_modulus_GPa": 67.3, "young_modulus_GPa": 170, "poisson_ratio": 0.27, "elastically_stable": true, "elastic_constants_GPa": {"C11": 222, "C12": 68.9, "C13": 76.8, "C33": 207, "C44": 63.6, "C66": 67.0}, "density_g_per_cm3": 7.25, "hydrostatic_bulk_modulus_GPa": 122, "bulk_modulus_bounds_GPa": [122, 122], "shear_modulus_bounds_GPa": [67.1, 67.4], "universal_anisotropy_index": 0.02, "bulk_over_shear_modulus": 1.81, "young_moduli_along_x_y_z_GPa": [185, 185, 166], "linear_compressibilities_along_x_y_z_per_TPa": [2.69, 2.69, 2.84], "longitudinal_sound_speed_km_per_s": 5.4, "transverse_sound_speed_km_per_s": 3.05, "mean_sound_speed_km_per_s": 3.39, "debye_temperature_K": 380, "minimum_lattice_thermal_conductivity_W_per_m_K": 0.91}, "ground_state": {"method": "r²SCAN", "program": "dft", "energy_above_hull_meV_per_atom": 70, "magnetic_order": "none"}, "notes_on_the_results": {"notes": ["The remaining notes are on the crystal's structure and ground state.", "Without spin–orbit coupling, a narrow gap in r²SCAN of a compound of Sb, Te, Hg or Tl can be too wide as well as too narrow."]}, "run_times": {"this_property": ["r²SCAN relaxation in a fixed cell for the elastic constants, 5 runs (11 atoms, 245 k-points): from 19 s (3 steps) to 37 s (4 steps) on 16 vCPUs (AMD EPYC), summing to 2.4 min."]}}